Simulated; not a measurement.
{"formula": "La2Pd4AlSi3", "space_group": "P-4m2", "property": "plasma frequency and Fermi velocity", "method": {"name": "r²SCAN", "program": "The DFT code and BoltzTraP2 26.3.1", "known_error": "In our tests on 28 metals, its plasma frequencies missed the measured ones by 13% in the median and were mostly too high, most of all in the magnets Fe and FeSn, at 1.7 and 2.6 times the measured."}, "notes": ["BoltzTraP2 interpolated the bands from 276 irreducible k-points. The sums over the Fermi surface are at 300 K, without spin–orbit coupling. The plasma frequency is Drude's, unscreened. All electrons are taken to have one mean free path λ, which isn't calculated. Correlations that make electrons heavier are left out."], "values": {"plasma_frequency_eV": 4.1, "rms_fermi_velocity_1e5_m_per_s": 4.56, "resistivity_times_mean_free_path_1e-16_ohm_m2": 14.6, "lowest_plasma_frequency_eV": 2.36, "highest_plasma_frequency_eV": 4.74, "resistivity_times_mean_free_path_along_best_axis_1e-16_ohm_m2": 11.1, "resistivity_times_mean_free_path_along_worst_axis_1e-16_ohm_m2": 39.8}, "structure": {"cell": {"a": 4.282, "c": 10.153}, "sites": [["La", "2g", 0, 0.5, 0.2496], ["Pd", "1a", 0, 0, 0], ["Pd", "1b", 0.5, 0.5, 0], ["Pd", "2g", 0, 0.5, 0.6303], ["Al", "1c", 0.5, 0.5, 0.5], ["Si", "1d", 0, 0, 0.5], ["Si", "2g", 0, 0.5, 0.8742]], "relaxed_in": "r²SCAN", "starting_structure": "a calculated one from the Alexandria database"}, "ground_state": {"method": "r²SCAN", "program": "dft", "energy_above_hull_meV_per_atom": 22, "magnetic_order": "none"}, "notes_on_the_results": {"notes": ["The plasma frequency is 4.74 eV in the ab plane and 2.36 along c, with a root mean square of 4.10. On their own k-mesh, these sums have 0.58 states per eV and atom at the Fermi level.", "The resistivity times λ is 11.1 × 10⁻¹⁶ Ω m² in the ab plane and 39.8 along c, with a harmonic mean of 14.6."]}, "run_times": {"this_property": ["r²SCAN single point with band energies (10 atoms, 256 k-points, bands at 50 k-points): 25 s on 4 vCPUs (AMD EPYC).", "r²SCAN single point with band energies, 4 runs (10 atoms, 256 k-points): from 14 s (bands at 276 k-points) to 24 s (bands at 320 k-points) on 16 vCPUs (AMD EPYC), summing to 75 s.", "BoltzTraP2, band interpolation and Boltzmann transport, 3 runs (10 atoms, 7 bands): from 6 s (126 irreducible k-points) to 7 s (50 irreducible k-points) on 4 vCPUs (AMD EPYC), summing to 19 s.", "Together these used 23 vCPU-minutes."]}}